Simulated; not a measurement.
{"formula": "Sc3ZnO", "space_group": "Cmcm", "property": "phonon-limited electrical resistivity", "method": {"name": "Harmonic phonons and their coupling to the electrons by linear response in r²SCAN, without spin–orbit coupling, and then the Boltzmann equation, whose result our own script scales to the converged plasma energy", "program": "dft", "known_error": "In our tests it gave 0.35 to 1.6 times the measured resistivities of 37 compounds, and typically 0.85 times."}, "notes": ["The mesh of phonons stands for a supercell 11 Å wide. The electrons' smearing of 0.4 eV, with which the phonons were calculated, can hide a weak charge-density wave. For the sums over the Fermi surface, the phonons and their coupling were interpolated onto a much denser mesh.", "The resistivity that is given without an axis is the inverse of the conductivity's mean over directions, the mean free path is a mean too, and the plasma energy a root mean square.", "The mean free path isn't scaled to the converged plasma energy, and its convergence with the mesh for the Fermi surface wasn't checked. With an eighth of the points on the mesh for the Fermi surface, the resistivity comes out within 1%, and the wire's differs by under 1%. The full mesh's density of states is within 3% of the converged one. The phonons' own mesh wasn't refined. At q = (0, 0, 0.5), q = (0, 1, 0), q = (0.5, 0.5, 0) and q = (0.5, 0.5, 0.5) in the reciprocal axes of the cell that is given, where a distortion would double the primitive cell, the phonons are merely interpolated, so an instability there could be missed.", "In our tests on 20 superconductors, λ in r²SCAN was typically 1.5 times the value inferred from experiment."], "caution": "Some of these results are doubtful; see the notes after them.", "structure": {"cell": {"a": 3.327, "b": 11.441, "c": 8.725}, "sites": [["Sc", "4c", 0, 0.0498, 0.25], ["Sc", "8f", 0, 0.3736, 0.0526], ["Zn", "4c", 0, 0.7445, 0.25], ["O", "4a", 0, 0, 0]], "relaxed_in": "r²SCAN", "starting_structure": "a calculated one from the Open Quantum Materials Database"}, "values": {"resistivity_300K_microohm_cm": 52, "resistivity_by_axis_300K_microohm_cm": {"a": 25, "b": 250, "c": 73}, "resistivity_rise_300K_percent_per_K": 0.37, "resistivity_77K_microohm_cm": 7.2, "resistivity_of_8nm_wire_along_best_of_three_axes_300K_microohm_cm": 33, "current_weighted_mean_free_path_300K_nm": 5.4, "drude_lifetime_300K_fs": 16, "electronic_thermal_conductivity_by_wiedemann_franz_300K_W_per_m_K": 14, "plasma_energy_eV": 2.4, "plasma_energy_by_axis_eV": {"a": 3.6, "b": 0.99, "c": 1.9}, "root_mean_square_fermi_speed_1e6_m_per_s": 0.3, "states_of_both_spins_at_fermi_level_per_eV_per_atom": 0.41, "electron_phonon_coupling_lambda": 0.22, "transport_electron_phonon_coupling": 0.27, "phonon_energy_below_which_half_of_the_transport_coupling_lies_meV": 19, "phonon_energy_below_which_half_of_the_resistivity_at_77K_lies_meV": 14}, "ground_state": {"method": "r²SCAN", "program": "dft", "energy_above_hull_meV_per_atom": 31, "magnetic_order": "none"}, "notes_on_the_results": {"notes": ["The density of states is averaged over much less than 0.1 eV, and a mean over that range differs from it.", "In μΩ cm, the resistivity is 1207 times the transport coupling, λ_tr, over the square of the plasma energy in eV, times 0.94 for how fully 300 K excites the phonons, and times 1.00 for the rest: the current favours the states that scatter least, and the bands change within kT of the Fermi level. The rise with temperature and the value at 77 K are by Ziman's formula, which at 77 K lay 10 to 80% above the full Boltzmann equation in our tests.", "The wire is a square one along a, the best of three directions at right angles, whose walls scatter every electron diffusely. Wires in other directions may differ: in our two tests on cubic metals, they gave up to 7% more in NiAl, and about twice as much in ReO₃.", "The remaining notes are on the crystal's structure and ground state.", "The crystal lies 31 meV per atom above another structure of this formula, one from OQMD in space group Pm-3m."]}, "run_times": {"this_property": ["r²SCAN single point, 2 runs (10 atoms): 12 s (81 k-points) and 30 s (600 k-points) on 4 vCPUs (Intel Xeon).", "r²SCAN relaxation (10 atoms, 288 k-points, 4 steps): 9 s on 16 vCPUs (Intel Xeon).", "r²SCAN DFPT electron–phonon coupling with its ground state, Boltzmann resistivity and Eliashberg equations (10 atoms, 270 k-points, 10-point q-mesh, 5,120-point fine k- and q-mesh): 52 min on 60 vCPUs (Intel Xeon).", "Together these used 52 vCPU-hours."]}}